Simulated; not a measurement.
{"formula": "Pd7InAs2", "space_group": "I4/mmm", "property": "Bader charges", "method": {"name": "r²SCAN, with Bader's analysis of the density", "program": "our DFT code", "known_error": "In our tests on over 100 crystals, our DFT code's and VASP's mean charges of an element differed by 0.01 e in the median, and by about 0.3 e at most, in perchlorates, where our DFT code's match a calculation with all the electrons."}, "notes": ["Sites are numbered by element in the order of the structure's list, and are given only where an element's atoms differ by 0.05 e or more.", "A Bader charge is not an oxidation state: in a salt it's usually smaller, and in an alloy it also counts how the atoms share the space.", "Our own script averages the atoms' charges, and gives any maximum of the density on a bond between two like atoms of a non-metal or metalloid to those atoms.", "Electrons between the atoms, as in an electride, count as an atom's unless the density has a maximum there."], "structure": {"cell": {"a": 4.028, "c": 20.218}, "sites": [["Pd", "2a", 0, 0, 0], ["Pd", "4d", 0, 0.5, 0.25], ["Pd", "8g", 0, 0.5, 0.1002], ["In", "2b", 0, 0, 0.5], ["As", "4e", 0, 0, 0.1716]], "relaxed_in": "r²SCAN", "starting_structure": "a calculated one from the Alexandria database"}, "values": {"mean_charges_e": {"Pd": -0.16, "In": 0.84, "As": 0.14}, "charges_of_unlike_sites_e": {"Pd1": -0.32, "Pd2": -0.03, "Pd3": -0.19}, "mean_basin_volumes_Å3": {"Pd": 17.1, "In": 15.0, "As": 14.8}}, "ground_state": {"method": "r²SCAN", "program": "our DFT code", "energy_above_hull_meV_per_atom": 25, "magnetic_order": "none"}, "run_times": {"this_property": ["Our DFT code, r²SCAN single point with Bader charges (10 atoms, 576 k-points): 33 s on 4 vCPUs (AMD EPYC)."]}}